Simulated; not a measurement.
{"material": "amorphous Al₁O₁.₀₉N₀.₂₇ on GaAs", "family": "amorphous insulators on silicon, germanium and other cubic channels", "design": {"channel": "GaAs", "host": "Al", "guest": null, "share": 0.3, "nitrogen": 0.2}, "what": "one periodic stack of amorphous Al₁O₁.₀₉N₀.₂₇ and GaAs(001), with two interfaces", "formula": "Al69Ga48As40N21O84", "method": "A stack is periodic, with two abrupt interfaces on GaAs(001), and has no native oxide, interlayer, hydrogen or fixed charge. Both of the channel's faces end in Ga. The insulator has just enough extra anions to take the electrons of the faces' cut bonds. The insulator was melted and quenched between the faces by the learned potential PET-MAD, with every mass set to 25 u, under restraints that keep the channel whole, its back bonds free of anions, the anions apart and the film unpolarised. Then r²SCAN relaxed it for up to about eight steps at one k-point, with the channel's inner planes held, and lined up the two sides by the potentials at their atoms. The insulator's edges are medians over 6 cells of the glass alone, which PET-MAD quenched and r²SCAN relaxed. They are from PBE0 with 1/ε∞ of exact exchange, in one snapshot of PET-MAD's zero-point and 300 K vibrations. The channel's edges are HSE06's at r²SCAN's lattice, with the valence edge raised as spin–orbit coupling raises r²SCAN's. The code is our DFT code, but for the channel's lattice and spin–orbit shift and the glass's ε∞, which are VASP's.", "check_against_measurements": {"summary": "This method failed its check, against internal photoemission from one group on 12 channels and photoemission from seven groups on silicon. Between channels, a change in the insulator's conduction edge over the channel's valence edge was 0.68 eV off (root mean square), where 0.5 was allowed and predicting no change gives 0.70. A change of insulator was 0.69 eV off for electrons, against 0.64, and 0.87 for holes, against 0.92. Without silica, both were about twice as far off as predicting no change. Against internal photoemission, the conduction edges of insulators other than silica lay 0.5 eV too low on silicon, on average, and 0.5 eV too high on germanium. Barriers for holes were 0.7 eV too high on average, and Al₂O₃'s and HfO₂'s on silicon 0.9 to 2.3 eV too high. Nine of the alloy channels weren't compared, SiGe among them. The channel's gap, which the barrier for electrons subtracts, is unchecked, as are the density, the permittivity and the bonds.", "properties": {}}, "caveats": ["The potential feels no long-range field, and it sets where the ions near the interface end up, and so the interface's dipole. Melting eight pairs again in r²SCAN moved their mean barriers by up to 0.7 eV, and the standard errors leave that out.", "A stack has a gap if r²SCAN gives it over 0.3 eV at its one k-point. The others are averaged in, and the mean is unsound if they are the majority.", "By our own rule, a cell is partly crystallised if its cations' strongest Bragg peak is over half a perfect crystal's. Glassy ones have 0.15 to 0.4 of it, and some lie between.", "The hybrid's gaps of these glasses can miss those of real films by about 2 eV either way. Silica's is 9.9 eV against a measured 8.9 (Afanas'ev and Stesmans, 2000)."], "against_photoemission": "This very pair wasn't compared. In the check's Al₂O₃ on GaAs, the insulator's conduction edge over the channel's valence edge is 0.12 eV below one group's measured value, and the barrier for holes is 1.19 eV above what follows from that group's gap of the insulator. Nitrogen moves the valence edge, and this design may miss by another amount.", "this_stack": {"electron_barrier_ev": 1.937, "hole_barrier_ev": 2.761, "r2scan_gap_at_one_k_point_ev": 1.529}, "mean_of_all_stacks": {"electron_barrier_ev": 1.871, "hole_barrier_ev": 2.823, "percent_with_a_gap": 90.0}, "partly_crystallised": false, "strongest_bragg_peak_of_the_cations": 0.16, "mean_atom_of_the_channel_faces": {"bonds_to_insulator_anions": 2.0, "bonds_to_insulator_cations": 0.312, "bonds_along_the_face": 0.0, "share_with_under_four_bonds": 0.062}, "largest_force_left_ev_angstrom": 0.112, "quench_ps": 13.8, "structure_from_learned_potential": {"lattice_angstrom": [[11.336, 0.0, 0.0], [0.0, 11.336, 0.0], [0.0, 0.0, 31.421]], "sites_fractional": [["Ga", 0.054, 0.0011, 0.4571], ["Ga", 0.2263, 0.2325, 0.4547], ["Ga", 0.0212, 0.548, 0.4445], ["Ga", 0.252, 0.7302, 0.4451], ["Ga", 0.5249, 0.048, 0.459], ["Ga", 0.7407, 0.2354, 0.462], ["Ga", 0.5388, 0.5121, 0.4485], ["Ga", 0.7448, 0.7579, 0.446], ["As", 0.1264, 0.383, 0.4094], ["As", 0.3839, 0.1419, 0.4097], ["As", 0.1385, 0.8726, 0.4033], ["As", 0.3934, 0.6203, 0.4055], ["As", 0.6392, 0.3648, 0.4061], ["As", 0.8851, 0.1192, 0.4162], ["As", 0.614, 0.8896, 0.4092], ["As", 0.8799, 0.646, 0.3997], ["Ga", 0.9985, 0.2492, 0.3649], ["Ga", 0.2601, 0.0079, 0.362], ["Ga", 0.0087, 0.7608, 0.3571], ["Ga", 0.254, 0.4981, 0.3618], ["Ga", 0.5055, 0.2557, 0.3604], ["Ga", 0.7558, 0.0067, 0.3647], ["Ga", 0.5036, 0.7574, 0.3606], ["Ga", 0.7553, 0.5015, 0.3608], ["As", 0.125, 0.125, 0.3157], ["As", 0.375, 0.375, 0.3157], ["As", 0.125, 0.625, 0.3157], ["As", 0.375, 0.875, 0.3157], ["As", 0.625, 0.125, 0.3157], ["As", 0.875, 0.375, 0.3157], ["As", 0.625, 0.625, 0.3157], ["As", 0.875, 0.875, 0.3157], ["Ga", 0.0, 0.0, 0.2706], ["Ga", 0.25, 0.25, 0.2706], ["Ga", 0.0, 0.5, 0.2706], ["Ga", 0.25, 0.75, 0.2706], ["Ga", 0.5, 0.0, 0.2706], ["Ga", 0.75, 0.25, 0.2706], ["Ga", 0.5, 0.5, 0.2706], ["Ga", 0.75, 0.75, 0.2706], ["As", 0.125, 0.375, 0.2255], ["As", 0.375, 0.125, 0.2255], ["As", 0.125, 0.875, 0.2255], ["As", 0.375, 0.625, 0.2255], ["As", 0.625, 0.375, 0.2255], ["As", 0.875, 0.125, 0.2255], ["As", 0.625, 0.875, 0.2255], ["As", 0.875, 0.625, 0.2255], ["Ga", 0.0, 0.25, 0.1804], ["Ga", 0.25, 0.0, 0.1804], ["Ga", 0.0, 0.75, 0.1804], ["Ga", 0.25, 0.5, 0.1804], ["Ga", 0.5, 0.25, 0.1804], ["Ga", 0.75, 0.0, 0.1804], ["Ga", 0.5, 0.75, 0.1804], ["Ga", 0.75, 0.5, 0.1804], ["As", 0.125, 0.125, 0.1353], ["As", 0.375, 0.375, 0.1353], ["As", 0.125, 0.625, 0.1353], ["As", 0.375, 0.875, 0.1353], ["As", 0.625, 0.125, 0.1353], ["As", 0.875, 0.375, 0.1353], ["As", 0.625, 0.625, 0.1353], ["As", 0.875, 0.875, 0.1353], ["Ga", 0.0066, 0.0016, 0.0889], ["Ga", 0.2465, 0.2461, 0.0873], ["Ga", 0.0004, 0.5047, 0.0897], ["Ga", 0.2502, 0.7497, 0.0894], ["Ga", 0.4907, 0.0106, 0.0897], ["Ga", 0.7409, 0.2563, 0.0892], ["Ga", 0.5026, 0.4964, 0.0909], ["Ga", 0.7445, 0.7552, 0.0961], ["As", 0.1322, 0.3856, 0.0403], ["As", 0.3617, 0.1143, 0.0394], ["As", 0.137, 0.8813, 0.0434], ["As", 0.3937, 0.6272, 0.0458], ["As", 0.609, 0.371, 0.0402], ["As", 0.8719, 0.1367, 0.044], ["As", 0.6262, 0.8772, 0.051], ["As", 0.8577, 0.6331, 0.0519], ["Ga", 0.9459, 0.3137, 0.0087], ["Ga", 0.3058, 0.9316, 0.9867], ["Ga", 0.9735, 0.7764, 0.0128], ["Ga", 0.2998, 0.4895, 0.997], ["Ga", 0.4656, 0.2522, 0.992], ["Ga", 0.7577, 0.9849, 0.0069], ["Ga", 0.5351, 0.7453, 0.0004], ["Ga", 0.7342, 0.514, 0.0032], ["Al", 0.0761, 0.0574, 0.7165], ["O", 0.3236, 0.1722, 0.8788], ["N", 0.1602, 0.1028, 0.4799], ["Al", 0.1968, 0.478, 0.7313], ["O", 0.0852, 0.2129, 0.9069], ["Al", 0.8271, 0.318, 0.6361], ["Al", 0.1377, 0.2701, 0.7608], ["Al", 0.9909, 0.9644, 0.8436], ["Al", 0.646, 0.9818, 0.7313], ["O", 0.263, 0.2741, 0.627], ["Al", 0.8615, 0.7107, 0.7967], ["O", 0.2197, 0.0284, 0.7348], ["O", 0.8598, 0.3277, 0.7758], ["N", 0.4606, 0.7331, 0.8085], ["Al", 0.354, 0.8369, 0.6295], ["Al", 0.965, 0.4217, 0.8049], ["Al", 0.1553, 0.7718, 0.5151], ["O", 0.8313, 0.916, 0.6312], ["N", 0.1314, 0.6456, 0.4778], ["O", 0.3503, 0.5374, 0.7254], ["O", 0.917, 0.019, 0.8965], ["O", 0.4477, 0.044, 0.5151], ["O", 0.9438, 0.1127, 0.8277], ["O", 0.2231, 0.1883, 0.8003], ["Al", 0.4665, 0.4629, 0.7593], ["Al", 0.6823, 0.2737, 0.8601], ["Al", 0.7295, 0.036, 0.6232], ["O", 0.8674, 0.0275, 0.5485], ["O", 0.3955, 0.1546, 0.6978], ["Al", 0.1125, 0.3701, 0.8916], ["N", 0.9366, 0.5106, 0.4944], ["Al", 0.4841, 0.5222, 0.5483], ["Al", 0.8599, 0.8837, 0.7284], ["Al", 0.1852, 0.871, 0.9084], ["Al", 0.1749, 0.042, 0.6126], ["O", 0.7691, 0.3619, 0.4994], ["O", 0.0183, 0.6501, 0.9772], ["N", 0.9436, 0.7992, 0.8359], ["Al", 0.9527, 0.6398, 0.7096], ["N", 0.7097, 0.8187, 0.712], ["Al", 0.9385, 0.1873, 0.8787], ["O", 0.7806, 0.3049, 0.6964], ["O", 0.1476, 0.5175, 0.6281], ["O", 0.6695, 0.6231, 0.8644], ["O", 0.5131, 0.8285, 0.6352], ["O", 0.286, 0.8364, 0.4965], ["O", 0.5342, 0.2815, 0.8751], ["O", 0.8914, 0.8997, 0.9841], ["O", 0.235, 0.0485, 0.5597], ["Al", 0.8622, 0.156, 0.7811], ["O", 0.8195, 0.4775, 0.6271], ["Al", 0.8654, 0.7609, 0.624], ["N", 0.6317, 0.4894, 0.7642], ["Al", 0.5332, 0.6983, 0.8571], ["Al", 0.6302, 0.762, 0.6633], ["Al", 0.9697, 0.9107, 0.5577], ["Al", 0.1424, 0.6476, 0.6602], ["Al", 0.3583, 0.4797, 0.9108], ["O", 0.0744, 0.1631, 0.5877], ["O", 0.3106, 0.8039, 0.8833], ["Al", 0.3116, 0.7689, 0.8273], ["Al", 0.2295, 0.5061, 0.8191], ["O", 0.3435, 0.4746, 0.5715], ["Al", 0.0728, 0.7758, 0.7938], ["O", 0.8204, 0.5563, 0.7207], ["Al", 0.9223, 0.1707, 0.5708], ["N", 0.9508, 0.7567, 0.7507], ["O", 0.8762, 0.5664, 0.9047], ["N", 0.2592, 0.4089, 0.8696], ["Al", 0.7593, 0.7505, 0.5454], ["O", 0.6555, 0.6408, 0.9682], ["Al", 0.4172, 0.5761, 0.6752], ["O", 0.4579, 0.3364, 0.7276], ["O", 0.4453, 0.6097, 0.8936], ["Al", 0.9391, 0.7117, 0.8842], ["O", 0.4898, 0.6682, 0.5571], ["Al", 0.8485, 0.4147, 0.8841], ["O", 0.5909, 0.9597, 0.7883], ["Al", 0.1205, 0.2753, 0.6552], ["O", 0.1095, 0.5938, 0.7121], ["Al", 0.7159, 0.5566, 0.5976], ["Al", 0.537, 0.3503, 0.6159], ["O", 0.8392, 0.3004, 0.5777], ["O", 0.3666, 0.4218, 0.8006], ["N", 0.1187, 0.4261, 0.782], ["N", 0.4497, 0.8493, 0.9621], ["O", 0.2351, 0.0064, 0.94], ["O", 0.0871, 0.9372, 0.7946], ["Al", 0.7223, 0.9894, 0.5277], ["Al", 0.5271, 0.8006, 0.5784], ["O", 0.6784, 0.6065, 0.4627], ["O", 0.878, 0.5555, 0.8106], ["O", 0.8249, 0.7807, 0.914], ["O", 0.9872, 0.3518, 0.6477], ["Al", 0.9139, 0.3715, 0.5317], ["Al", 0.6685, 0.1983, 0.6882], ["N", 0.2736, 0.9598, 0.6494], ["N", 0.1907, 0.6702, 0.8114], ["O", 0.4349, 0.4204, 0.6527], ["Al", 0.1367, 0.1687, 0.5331], ["O", 0.7121, 0.6925, 0.7884], ["N", 0.6505, 0.1176, 0.4942], ["Al", 0.5442, 0.144, 0.544], ["O", 0.0049, 0.473, 0.5674], ["Al", 0.341, 0.008, 0.6977], ["Al", 0.1462, 0.6525, 0.9447], ["Al", 0.5592, 0.9373, 0.9241], ["Al", 0.9838, 0.4983, 0.6232], ["O", 0.1345, 0.9834, 0.871], ["O", 0.5899, 0.4693, 0.5875], ["N", 0.2897, 0.5849, 0.9483], ["Al", 0.8406, 0.9275, 0.9307], ["O", 0.2225, 0.794, 0.9583], ["N", 0.9771, 0.6681, 0.6513], ["N", 0.7142, 0.7063, 0.617], ["O", 0.4675, 0.2581, 0.5748], ["Al", 0.9541, 0.5255, 0.9529], ["O", 0.6991, 0.9752, 0.9491], ["Al", 0.9558, 0.0135, 0.6454], ["N", 0.9803, 0.3596, 0.8584], ["Al", 0.5768, 0.0798, 0.8224], ["Al", 0.056, 0.571, 0.5277], ["O", 0.1577, 0.6691, 0.5593], ["N", 0.1987, 0.3254, 0.7072], ["Al", 0.3489, 0.3042, 0.6825], ["O", 0.0462, 0.9442, 0.6056], ["Al", 0.2552, 0.586, 0.5945], ["O", 0.5383, 0.0347, 0.8774], ["Al", 0.7086, 0.5442, 0.8159], ["O", 0.6149, 0.15, 0.7378], ["O", 0.8585, 0.1344, 0.6283], ["O", 0.4987, 0.4581, 0.4997], ["N", 0.8578, 0.4205, 0.977], ["O", 0.9857, 0.2358, 0.5218], ["Al", 0.7739, 0.5185, 0.4941], ["O", 0.0555, 0.8903, 0.5128], ["O", 0.7077, 0.1652, 0.8211], ["O", 0.497, 0.1366, 0.9526], ["O", 0.8039, 0.2593, 0.8977], ["Al", 0.464, 0.8724, 0.7786], ["O", 0.086, 0.1178, 0.6638], ["O", 0.5886, 0.8001, 0.8982], ["Al", 0.3391, 0.2778, 0.8321], ["Al", 0.769, 0.4114, 0.7381], ["O", 0.6486, 0.071, 0.5769], ["O", 0.6481, 0.8626, 0.5521], ["O", 0.7272, 0.4169, 0.849], ["Al", 0.3676, 0.7244, 0.9291], ["O", 0.4585, 0.9325, 0.7254], ["O", 0.3271, 0.9208, 0.8041], ["O", 0.7487, 0.5938, 0.5429], ["O", 0.3888, 0.3793, 0.9614], ["O", 0.0863, 0.4796, 0.9312], ["O", 0.8068, 0.0202, 0.7533], ["O", 0.9723, 0.9547, 0.6975], ["O", 0.5586, 0.6377, 0.6912], ["O", 0.4537, 0.1742, 0.8024], ["Al", 0.4684, 0.1628, 0.8998], ["Al", 0.4714, 0.1945, 0.7467], ["Al", 0.3293, 0.9547, 0.5319], ["O", 0.6472, 0.2669, 0.6382], ["Al", 0.6963, 0.691, 0.9149], ["Al", 0.6761, 0.645, 0.7352], ["O", 0.9031, 0.7735, 0.568], ["O", 0.7877, 0.8352, 0.4962], ["O", 0.0802, 0.7428, 0.9038], ["O", 0.2399, 0.2848, 0.5279], ["Al", 0.3151, 0.3168, 0.5743], ["N", 0.3065, 0.6764, 0.6428], ["Al", 0.196, 0.1061, 0.9002], ["O", 0.6687, 0.0464, 0.6741], ["O", 0.3841, 0.8677, 0.5741], ["O", 0.0181, 0.1682, 0.75], ["Al", 0.2181, 0.0252, 0.7917]]}, "structure_after_r2scan": {"lattice_angstrom": [[11.336, 0.0, 0.0], [0.0, 11.336, 0.0], [0.0, 0.0, 31.421]], "sites_fractional": [["Ga", 0.0487, 0.9892, 0.456], ["Ga", 0.2235, 0.2269, 0.4575], ["Ga", 0.0158, 0.5372, 0.442], ["Ga", 0.2449, 0.7213, 0.4438], ["Ga", 0.5189, 0.0367, 0.4571], ["Ga", 0.7337, 0.2233, 0.4613], ["Ga", 0.533, 0.5021, 0.4468], ["Ga", 0.7387, 0.7488, 0.4457], ["As", 0.1262, 0.3752, 0.4092], ["As", 0.3796, 0.1388, 0.4102], ["As", 0.1362, 0.8662, 0.4019], ["As", 0.3898, 0.6151, 0.4051], ["As", 0.637, 0.3574, 0.4048], ["As", 0.8824, 0.1123, 0.4161], ["As", 0.611, 0.8831, 0.4084], ["As", 0.8759, 0.6417, 0.3989], ["Ga", 0.9963, 0.2454, 0.3651], ["Ga", 0.2582, 0.0061, 0.3623], ["Ga", 0.0051, 0.7569, 0.3567], ["Ga", 0.2509, 0.4945, 0.3618], ["Ga", 0.5009, 0.2513, 0.3601], ["Ga", 0.7536, 0.0036, 0.3646], ["Ga", 0.4999, 0.753, 0.3604], ["Ga", 0.7519, 0.498, 0.3607], ["As", 0.125, 0.125, 0.3157], ["As", 0.375, 0.375, 0.3157], ["As", 0.125, 0.625, 0.3157], ["As", 0.375, 0.875, 0.3157], ["As", 0.625, 0.125, 0.3157], ["As", 0.875, 0.375, 0.3157], ["As", 0.625, 0.625, 0.3157], ["As", 0.875, 0.875, 0.3157], ["Ga", 0.0, 0.0, 0.2706], ["Ga", 0.25, 0.25, 0.2706], ["Ga", 0.0, 0.5, 0.2706], ["Ga", 0.25, 0.75, 0.2706], ["Ga", 0.5, 0.0, 0.2706], ["Ga", 0.75, 0.25, 0.2706], ["Ga", 0.5, 0.5, 0.2706], ["Ga", 0.75, 0.75, 0.2706], ["As", 0.125, 0.375, 0.2255], ["As", 0.375, 0.125, 0.2255], ["As", 0.125, 0.875, 0.2255], ["As", 0.375, 0.625, 0.2255], ["As", 0.625, 0.375, 0.2255], ["As", 0.875, 0.125, 0.2255], ["As", 0.625, 0.875, 0.2255], ["As", 0.875, 0.625, 0.2255], ["Ga", 0.0, 0.25, 0.1804], ["Ga", 0.25, 0.0, 0.1804], ["Ga", 0.0, 0.75, 0.1804], ["Ga", 0.25, 0.5, 0.1804], ["Ga", 0.5, 0.25, 0.1804], ["Ga", 0.75, 0.0, 0.1804], ["Ga", 0.5, 0.75, 0.1804], ["Ga", 0.75, 0.5, 0.1804], ["As", 0.125, 0.125, 0.1353], ["As", 0.375, 0.375, 0.1353], ["As", 0.125, 0.625, 0.1353], ["As", 0.375, 0.875, 0.1353], ["As", 0.625, 0.125, 0.1353], ["As", 0.875, 0.375, 0.1353], ["As", 0.625, 0.625, 0.1353], ["As", 0.875, 0.875, 0.1353], ["Ga", 0.0055, 0.002, 0.0883], ["Ga", 0.2462, 0.2456, 0.0871], ["Ga", 0.0, 0.5037, 0.0894], ["Ga", 0.25, 0.7492, 0.0891], ["Ga", 0.4897, 0.0104, 0.0891], ["Ga", 0.7409, 0.2547, 0.0886], ["Ga", 0.5024, 0.4956, 0.0906], ["Ga", 0.7441, 0.7551, 0.0953], ["As", 0.1282, 0.3824, 0.0393], ["As", 0.3562, 0.1099, 0.0389], ["As", 0.1325, 0.8761, 0.0422], ["As", 0.3896, 0.6236, 0.0446], ["As", 0.6039, 0.3653, 0.0399], ["As", 0.868, 0.1306, 0.0423], ["As", 0.6207, 0.8723, 0.0495], ["As", 0.8536, 0.6276, 0.0511], ["Ga", 0.9412, 0.3076, 0.0074], ["Ga", 0.2961, 0.9183, 0.9843], ["Ga", 0.9679, 0.7694, 0.0111], ["Ga", 0.2937, 0.4841, 0.9961], ["Ga", 0.4586, 0.2462, 0.9906], ["Ga", 0.7519, 0.9784, 0.0049], ["Ga", 0.5308, 0.7378, 0.9985], ["Ga", 0.7282, 0.5067, 0.0028], ["Al", 0.0662, 0.0412, 0.7144], ["O", 0.315, 0.1602, 0.8768], ["N", 0.1561, 0.0902, 0.4778], ["Al", 0.1863, 0.4615, 0.7294], ["O", 0.0763, 0.1999, 0.9047], ["Al", 0.8164, 0.3013, 0.6338], ["Al", 0.1272, 0.2539, 0.7587], ["Al", 0.9811, 0.9515, 0.8414], ["Al", 0.6329, 0.9657, 0.7286], ["O", 0.2521, 0.257, 0.6242], ["Al", 0.8517, 0.6954, 0.7947], ["O", 0.2101, 0.0136, 0.7325], ["O", 0.8501, 0.3123, 0.7735], ["N", 0.4507, 0.7177, 0.8066], ["Al", 0.3426, 0.8194, 0.6274], ["Al", 0.9553, 0.4065, 0.8029], ["Al", 0.1467, 0.758, 0.5138], ["O", 0.8215, 0.9007, 0.6288], ["N", 0.1232, 0.6345, 0.4756], ["O", 0.3398, 0.5206, 0.7228], ["O", 0.9088, 0.0057, 0.8939], ["O", 0.4391, 0.0298, 0.5127], ["O", 0.9337, 0.0998, 0.8253], ["O", 0.213, 0.1728, 0.7981], ["Al", 0.4569, 0.4466, 0.7574], ["Al", 0.6738, 0.2591, 0.8578], ["Al", 0.7196, 0.0203, 0.6211], ["O", 0.8581, 0.0131, 0.5463], ["O", 0.385, 0.1383, 0.6952], ["Al", 0.1028, 0.358, 0.8902], ["N", 0.9298, 0.4949, 0.4909], ["Al", 0.4729, 0.5054, 0.5456], ["Al", 0.8489, 0.8678, 0.7261], ["Al", 0.177, 0.8592, 0.9059], ["Al", 0.1649, 0.0261, 0.6109], ["O", 0.7596, 0.3505, 0.498], ["O", 0.0086, 0.6425, 0.9749], ["N", 0.9333, 0.7857, 0.8333], ["Al", 0.9419, 0.6233, 0.7076], ["N", 0.6994, 0.8013, 0.7088], ["Al", 0.9302, 0.1753, 0.8764], ["O", 0.7698, 0.2894, 0.6942], ["O", 0.1364, 0.501, 0.6257], ["O", 0.6596, 0.6087, 0.8623], ["O", 0.502, 0.809, 0.6318], ["O", 0.2763, 0.8241, 0.4943], ["O", 0.5249, 0.2664, 0.8713], ["O", 0.8851, 0.8926, 0.9822], ["O", 0.2256, 0.0352, 0.5581], ["Al", 0.8509, 0.1404, 0.779], ["O", 0.809, 0.4609, 0.6245], ["Al", 0.8571, 0.7457, 0.622], ["N", 0.6216, 0.474, 0.7617], ["Al", 0.5233, 0.6845, 0.8555], ["Al", 0.6202, 0.7446, 0.6599], ["Al", 0.9595, 0.8959, 0.5554], ["Al", 0.1318, 0.6302, 0.658], ["Al", 0.3477, 0.4685, 0.9095], ["O", 0.0629, 0.1469, 0.5851], ["O", 0.3015, 0.7902, 0.881], ["Al", 0.3014, 0.7533, 0.8252], ["Al", 0.2191, 0.4914, 0.8173], ["O", 0.3327, 0.4573, 0.569], ["Al", 0.0619, 0.7621, 0.7916], ["O", 0.8097, 0.5401, 0.7177], ["Al", 0.9117, 0.1554, 0.5683], ["N", 0.9406, 0.7413, 0.7484], ["O", 0.866, 0.5549, 0.9027], ["N", 0.2498, 0.3965, 0.8679], ["Al", 0.7461, 0.7361, 0.5466], ["O", 0.6492, 0.6323, 0.9665], ["Al", 0.4066, 0.5591, 0.6728], ["O", 0.4462, 0.3199, 0.7258], ["O", 0.4357, 0.5969, 0.8922], ["Al", 0.9301, 0.7008, 0.8823], ["O", 0.4782, 0.6517, 0.5537], ["Al", 0.8389, 0.4021, 0.8822], ["O", 0.5803, 0.9452, 0.7863], ["Al", 0.1106, 0.2593, 0.6531], ["O", 0.0978, 0.5753, 0.7096], ["Al", 0.7063, 0.5393, 0.5947], ["Al", 0.5272, 0.3343, 0.6136], ["O", 0.8293, 0.2845, 0.5753], ["O", 0.3566, 0.4064, 0.7985], ["N", 0.1092, 0.41, 0.7799], ["N", 0.4422, 0.838, 0.9596], ["O", 0.2289, 0.9943, 0.9372], ["O", 0.076, 0.9233, 0.7919], ["Al", 0.7141, 0.9713, 0.5246], ["Al", 0.5118, 0.7849, 0.5747], ["O", 0.6725, 0.5959, 0.4601], ["O", 0.8685, 0.5404, 0.8078], ["O", 0.8166, 0.7694, 0.9122], ["O", 0.9769, 0.3349, 0.6451], ["Al", 0.9042, 0.3568, 0.5295], ["Al", 0.6584, 0.1821, 0.6858], ["N", 0.264, 0.943, 0.6472], ["N", 0.1804, 0.6556, 0.8085], ["O", 0.4246, 0.4033, 0.6504], ["Al", 0.1261, 0.1527, 0.5313], ["O", 0.703, 0.677, 0.7857], ["N", 0.6438, 0.1037, 0.4923], ["Al", 0.5375, 0.1279, 0.5419], ["O", 0.9932, 0.4591, 0.5648], ["Al", 0.331, 0.9914, 0.6955], ["Al", 0.1365, 0.6422, 0.9427], ["Al", 0.5516, 0.9226, 0.9219], ["Al", 0.973, 0.4814, 0.6208], ["O", 0.1265, 0.971, 0.8682], ["O", 0.5789, 0.4537, 0.5849], ["N", 0.28, 0.5753, 0.9467], ["Al", 0.8325, 0.916, 0.9289], ["O", 0.2134, 0.7834, 0.956], ["N", 0.9671, 0.6514, 0.649], ["N", 0.7058, 0.6915, 0.6128], ["O", 0.4584, 0.2423, 0.5721], ["Al", 0.9449, 0.5165, 0.9513], ["O", 0.6906, 0.9632, 0.9471], ["Al", 0.9458, 0.9982, 0.6432], ["N", 0.971, 0.3466, 0.8566], ["Al", 0.5662, 0.0656, 0.8205], ["Al", 0.0461, 0.5569, 0.5251], ["O", 0.1486, 0.6529, 0.5572], ["N", 0.1881, 0.3095, 0.7048], ["Al", 0.3388, 0.2882, 0.6807], ["O", 0.0363, 0.9288, 0.6034], ["Al", 0.2448, 0.5687, 0.5923], ["O", 0.5279, 0.0211, 0.8759], ["Al", 0.698, 0.5296, 0.8136], ["O", 0.6037, 0.134, 0.7351], ["O", 0.8481, 0.1191, 0.6265], ["O", 0.4868, 0.4431, 0.4966], ["N", 0.8497, 0.412, 0.9762], ["O", 0.9762, 0.2209, 0.5192], ["Al", 0.7679, 0.5068, 0.4916], ["O", 0.0466, 0.8772, 0.5105], ["O", 0.6977, 0.1505, 0.8186], ["O", 0.4893, 0.1321, 0.9511], ["O", 0.7948, 0.2458, 0.8953], ["Al", 0.4544, 0.857, 0.7769], ["O", 0.0769, 0.1015, 0.6613], ["O", 0.5815, 0.7869, 0.8956], ["Al", 0.3304, 0.2635, 0.8302], ["Al", 0.7582, 0.3958, 0.7361], ["O", 0.64, 0.0545, 0.5748], ["O", 0.6323, 0.8476, 0.5489], ["O", 0.7182, 0.4025, 0.8466], ["Al", 0.3584, 0.7131, 0.9274], ["O", 0.4502, 0.9169, 0.7232], ["O", 0.3162, 0.9045, 0.8012], ["O", 0.7408, 0.5793, 0.5405], ["O", 0.382, 0.3731, 0.9603], ["O", 0.0763, 0.4692, 0.9292], ["O", 0.7955, 0.0043, 0.7506], ["O", 0.9618, 0.9391, 0.6953], ["O", 0.5493, 0.62, 0.6877], ["O", 0.4431, 0.1578, 0.7998], ["Al", 0.4596, 0.1508, 0.8982], ["Al", 0.4605, 0.1777, 0.7443], ["Al", 0.3196, 0.9423, 0.5298], ["O", 0.638, 0.2516, 0.6358], ["Al", 0.6894, 0.6777, 0.9126], ["Al", 0.6665, 0.6294, 0.7327], ["O", 0.8939, 0.759, 0.5661], ["O", 0.7785, 0.8261, 0.4962], ["O", 0.072, 0.7311, 0.901], ["O", 0.2311, 0.2702, 0.5245], ["Al", 0.3058, 0.2994, 0.5718], ["N", 0.2953, 0.6591, 0.6406], ["Al", 0.1872, 0.0937, 0.8978], ["O", 0.6567, 0.0305, 0.6714], ["O", 0.3695, 0.851, 0.5715], ["O", 0.0078, 0.1525, 0.7473], ["Al", 0.2078, 0.0102, 0.7896]]}, "definitions": "The barrier for holes is the channel's valence edge less the insulator's, and that for electrons is the insulator's conduction edge less the channel's. By our own rule, the glass's valence edge passes over one filled level for every 20 anions, which in oxides usually puts it 0.2 to 0.7 eV under the highest, and with nitrogen can put it further. Its conduction edge passes over up to as many empty levels that are spread over fewer than ten atoms.", "run_times": ["r²SCAN and HSE06 on the channel's crystal in our DFT code (8 atoms): 46 s on 16 vCPUs (Intel Xeon).", "melt, quench and vibrations of the glass with PET-MAD, 6 runs (130 atoms): 1,934 to 3,005 s each on 4 vCPUs (AMD EPYC).", "r²SCAN relaxation of the glass in our DFT code, 6 runs (130 atoms): 76 to 394 s each on 16 vCPUs (AMD EPYC, Intel Xeon).", "levels of the glass in our DFT code, once with HSE06 and twice with dielectric-dependent PBE0, 6 runs (130 atoms): 138 to 437 s each on 16 vCPUs (AMD EPYC, Intel Xeon).", "melt and quench of the insulator on the channel with PET-MAD, 10 runs (262 atoms): 598 to 1,761 s each on 16 vCPUs (AMD EPYC, Intel Xeon).", "r²SCAN relaxation of the stack in our DFT code, 10 runs (262 atoms): 193 to 485 s each on 16 vCPUs (Intel Xeon)."]}